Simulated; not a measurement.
{"material": "Pt₅Ga₃ on CdZnTe₂(110)", "family": "metallic compounds on III–V and II–VI semiconductors", "design": {"semiconductor": "CdZnTe2", "face": "(110)", "contact": "Pt5Ga3"}, "name": "Pt₅Ga₃ on CdZnTe₂(110)", "semiconductor": "CdZnTe2", "semiconductor_face": "(110)", "contact": "Pt5Ga3", "contact_structure": "relaxed from COD 1523253", "contact_space_group": "Cmmm", "spin": "none, so any magnetic order is left out", "terminating_element": null, "segregated_element": null, "method": "Periodic cells of alternating semiconductor and contact, each with two interfaces and its own orientation of the contact, which takes the strain. The learned potential PET-MAD chose each cell's endings and arrangement. Our DFT code then relaxed all but the semiconductor's middle in r²SCAN (PAW, 480 eV). A barrier joins r²SCAN's Fermi level to the bulk's HSE06 band edges through the electrostatic potential in that middle, with spin–orbit coupling in the valence edge. It and the interface energy are means of the cell's two interfaces. The interface energy is against the bulk semiconductor and the strained contact, whose strain energy is the learned potential's, at the chemical potentials given, which are in the middle of any range that is left free, and against the pure element for any added atoms. That with no reservoir has each cell at the potentials that favour it least, of those that the two crystals allow with the difference between the two mixed elements held as given. A relaxation has settled once its forces are under 0.12 eV/Å and the next step promises under 0.03 eV, or once they are under 0.35 eV/Å and two steps have gained under 0.03 eV.", "check_against_measurements": {"summary": "This method failed its comparison with measurements on such contacts. Against 47 published barriers of cleanly laid contacts on III–V crystals, nearly all pure metals and two on an antimony-covered face, it was 0.30 eV off (root mean square), and 0.19 eV too low on average. The difference between two contacts on one crystal was 0.22 eV off, which is worse than the 0.17 eV of predicting none, though the difference between two semiconductors under one metal did beat that. These compounds, the ordered alloys and interface energies are unchecked. So these values are this method's, and aren't known to be a real contact's.", "properties": {}}, "notes": ["every interface is clean and at 0 K; the search lets the outer 3 to 4 Å of each crystal mix, which for a reactive metal can take up most or all of the contact, as that may be only 11 Å thick", "the search is short and can miss the lowest arrangement, and the barriers have no image lowering or band bending", "the k-mesh is shifted to leave out the zone's centre, so states at a band's very edge aren't sampled; a negative barrier means that the Fermi level lies in the band, and its size is rough", "VASP supplied the band edges' small steps from the k-mesh to the true extrema, and the spin–orbit shift", "the two mixed elements' chemical potentials differ as the energies of formation of CdTe and ZnTe do, or as nearly as the contact allows", "CdZnTe₂ is an ordered crystal, which stands for the alloy with equal parts", "a parent compound's calculated gap is 0.2 to 0.4 eV too narrow, so this crystal's is probably narrower than the real alloy's", "the comparison with measurements above has no II–VI crystal; in a separate one, electron barriers on ZnS, ZnTe and CdTe were nearly 0.4 eV too low"], "electron_barrier_eV": 0.57, "hole_barrier_eV": 0.9, "hse06_band_gap_eV": 1.48, "interface_energy_J_per_m2": 0.84, "interface_energy_with_no_reservoir_J_per_m2": 1.02, "values_are": "means over the cells", "cells_without_a_result": 0, "barrier_standard_error_eV": 0.08, "barrier_standard_error_is": "from the 0.14 eV by which such a contact's cells usually scatter", "chemical_potentials_against_the_elements_eV": {"Cd": -0.56, "Zn": -0.56, "Te": -0.56, "Pt": -0.47, "Ga": -0.78}, "cells": [{"contact_face": "(110)", "contact_strains_percent": [0.1, -1.7], "area_angstrom2": 85.5, "formula": "Cd22Ga24Pt40Te39Zn20", "electron_barrier_eV": 0.72, "hole_barrier_eV": 0.76, "interface_energy_J_per_m2": 0.72, "rough_electron_barriers_at_the_semiconductors_upper_and_lower_faces_from_the_field_in_its_middle_eV": [0.78, 0.65], "k_mesh": [4, 2, 1], "largest_force_eV_per_angstrom": 0.046, "relaxation_settled": true, "thickest_mixed_layer_angstrom": 0.7, "contact_atoms": 64, "contact_atoms_over_3.6_angstrom_from_the_semiconductors": 32, "structure_from_the_learned_potential": {"lattice_angstrom": [[4.468, 6.376, 0.0], [-8.936, 6.376, 0.0], [1.46, 2.594, 40.978]], "species": ["Pt", "Pt", "Pt", "Pt", "Ga", "Ga", "Ga", "Ga", "Pt", "Pt", "Pt", "Pt", "Pt", "Pt", "Pt", "Pt", "Ga", "Ga", "Cd", "Cd", "Zn", "Cd", "Cd", "Te", "Te", "Te", "Te", "Te", "Zn", "Te", "Zn", "Zn", "Cd", "Cd", "Te", "Cd", "Te", "Te", "Zn", "Te", "Zn", "Te", "Zn", "Te", "Te", "Cd", "Te", "Cd", "Te", "Cd", "Zn", "Te", "Zn", "Te", "Zn", "Te", "Te", "Cd", "Te", "Cd", "Te", "Cd", "Zn", "Te", "Zn", "Te", "Zn", "Te", "Te", "Cd", "Te", "Cd", "Te", "Cd", "Zn", "Te", "Zn", "Te", "Zn", "Te", "Te", "Cd", "Te", "Cd", "Te", "Cd", "Zn", "Zn", "Te", "Zn", "Te", "Te", "Te", "Te", "Te", "Cd", "Cd", "Pt", "Cd", "Ga", "Ga", "Zn", "Pt", "Pt", "Pt", "Ga", "Pt", "Pt", "Pt", "Ga", "Ga", "Ga", "Pt", "Pt", "Pt", "Pt", "Pt", "Ga", "Ga", "Ga", "Ga", "Pt", "Pt", "Pt", "Pt", "Pt", "Pt", "Pt", "Pt", "Ga", "Ga", "Ga", "Ga", "Pt", "Pt", "Pt", "Pt", "Pt", "Pt", "Pt", "Pt", "Ga", "Ga", "Ga", "Ga"], "cartesian_positions_angstrom": [[-3.871, 11.864, -19.264], [-1.331, 5.301, -18.966], [0.942, 8.459, -18.951], [-5.555, 8.288, -18.553], [-0.98, 10.025, -18.083], [1.055, 3.612, -18.037], [-3.468, 6.942, -18.074], [3.22, 6.91, -18.145], [0.994, 6.051, -17.355], [-3.275, 9.495, -17.394], [-1.242, 2.943, -17.355], [-5.666, 6.083, -16.796], [-5.638, 10.847, -17.314], [-7.935, 7.577, -17.15], [-1.22, 7.601, -17.125], [-3.326, 4.669, -17.013], [-3.488, 11.681, -16.166], [-1.132, 5.342, -16.076], [-5.791, 8.58, -15.606], [1.08, 8.413, -15.78], [2.096, 5.101, -15.221], [-2.093, 8.843, -14.91], [-0.301, 1.913, -14.922], [-4.658, 4.792, -14.655], [-4.562, 10.864, -13.858], [-0.021, 4.578, -13.808], [2.213, 7.895, -12.529], [-6.719, 7.813, -12.548], [-4.5, 6.319, -12.349], [-2.266, 7.799, -12.293], [-0.006, 0.059, -12.019], [0.011, 6.473, -11.962], [-6.681, 9.466, -10.207], [-2.204, 3.207, -10.191], [-4.483, 4.885, -10.111], [-2.276, 9.582, -10.067], [-4.513, 11.289, -9.894], [0.054, 4.884, -9.887], [-4.478, 6.355, -7.836], [-2.249, 7.84, -7.839], [-8.953, 6.437, -7.734], [-6.695, 7.85, -7.866], [0.012, 6.426, -7.737], [2.225, 7.902, -7.88], [-4.468, 4.912, -5.585], [-2.234, 9.564, -5.585], [-4.468, 11.288, -5.585], [2.234, 3.188, -5.585], [0.0, 4.912, -5.585], [-2.234, 3.188, -5.585], [-4.468, 6.376, -3.351], [-2.234, 7.841, -3.351], [-8.936, 6.376, -3.351], [-6.702, 7.841, -3.351], [0.0, 6.376, -3.351], [2.234, 7.841, -3.351], [-4.468, 4.912, -1.117], [-2.234, 9.564, -1.117], [-4.468, 11.288, -1.117], [2.234, 3.188, -1.117], [0.0, 4.912, -1.117], [-2.234, 3.188, -1.117], [-4.468, 6.376, 1.117], [-2.234, 7.841, 1.117], [-8.936, 6.376, 1.117], [-6.702, 7.841, 1.117], [0.0, 6.376, 1.117], [2.234, 7.841, 1.117], [-4.468, 4.912, 3.351], [-2.234, 9.564, 3.351], [-4.468, 11.288, 3.351], [2.234, 3.188, 3.351], [0.0, 4.912, 3.351], [-2.234, 3.188, 3.351], [-4.468, 6.376, 5.585], [-2.234, 7.841, 5.585], [-8.936, 6.376, 5.585], [-6.702, 7.841, 5.585], [0.0, 6.376, 5.585], [2.234, 7.841, 5.585], [-4.503, 4.889, 7.746], [-2.242, 9.522, 7.848], [-4.47, 11.211, 7.72], [2.231, 3.077, 7.959], [0.026, 4.872, 7.812], [-2.239, 3.22, 7.799], [-8.754, 6.36, 9.841], [-4.498, 6.405, 9.907], [2.343, 7.712, 9.921], [-0.015, 6.394, 9.968], [-2.253, 7.807, 10.108], [-6.686, 7.905, 10.374], [-4.162, 4.571, 11.811], [-4.188, 10.961, 11.864], [0.454, 5.265, 12.379], [-2.089, 2.49, 12.43], [-3.278, 8.287, 12.767], [-1.921, 10.826, 13.236], [-7.327, 8.494, 13.386], [3.272, 5.565, 13.772], [-0.683, 8.686, 14.064], [-2.93, 5.383, 14.013], [1.293, 7.085, 14.3], [-0.633, 3.73, 14.331], [-5.06, 6.908, 14.421], [-7.272, 5.84, 15.087], [-0.412, 1.07, 15.243], [-2.514, 7.664, 15.414], [1.892, 4.302, 15.424], [-4.913, 9.168, 15.342], [-2.64, 2.833, 15.556], [-0.509, 5.9, 15.618], [-5.069, 4.293, 15.593], [-6.923, 8.035, 16.508], [-4.595, 11.309, 16.526], [-2.645, 5.103, 16.586], [0.031, 8.011, 16.887], [-0.068, 3.237, 16.901], [-2.444, 9.724, 17.04], [-4.708, 6.56, 17.027], [2.126, 6.465, 16.908], [-4.7, 4.156, 18.319], [-0.299, 0.989, 18.187], [-2.442, 7.383, 18.261], [1.95, 4.202, 18.273], [-6.954, 5.759, 18.144], [-2.238, 2.912, 18.274], [-4.73, 8.938, 18.068], [-0.489, 5.419, 18.301], [-6.98, 8.182, 19.196], [-2.685, 5.135, 19.596], [-4.743, 11.314, 19.249], [-0.424, 8.31, 19.529], [-4.85, 6.692, 19.775], [-0.016, 3.183, 20.139], [-2.688, 9.837, 19.805], [1.636, 6.806, 19.448], [-4.712, 4.15, 21.086], [-0.393, 0.432, 20.932], [-2.453, 7.345, 21.138], [2.4, 4.432, 21.029], [-6.822, 5.676, 20.989], [-2.228, 2.373, 20.969], [-4.568, 8.792, 21.206], [0.041, 5.583, 20.973]]}, "structure_relaxed_in_r2scan": {"lattice_angstrom": [[4.468, 6.376, 0.0], [-8.936, 6.376, 0.0], [1.507, 2.566, 40.993]], "species": ["Pt", "Pt", "Pt", "Pt", "Ga", "Ga", "Ga", "Ga", "Pt", "Pt", "Pt", "Pt", "Pt", "Pt", "Pt", "Pt", "Ga", "Ga", "Cd", "Cd", "Zn", "Cd", "Cd", "Te", "Te", "Te", "Te", "Te", "Zn", "Te", "Zn", "Zn", "Cd", "Cd", "Te", "Cd", "Te", "Te", "Zn", "Te", "Zn", "Te", "Zn", "Te", "Te", "Cd", "Te", "Cd", "Te", "Cd", "Zn", "Te", "Zn", "Te", "Zn", "Te", "Te", "Cd", "Te", "Cd", "Te", "Cd", "Zn", "Te", "Zn", "Te", "Zn", "Te", "Te", "Cd", "Te", "Cd", "Te", "Cd", "Zn", "Te", "Zn", "Te", "Zn", "Te", "Te", "Cd", "Te", "Cd", "Te", "Cd", "Zn", "Zn", "Te", "Zn", "Te", "Te", "Te", "Te", "Te", "Cd", "Cd", "Pt", "Cd", "Ga", "Ga", "Zn", "Pt", "Pt", "Pt", "Ga", "Pt", "Pt", "Pt", "Ga", "Ga", "Ga", "Pt", "Pt", "Pt", "Pt", "Pt", "Ga", "Ga", "Ga", "Ga", "Pt", "Pt", "Pt", "Pt", "Pt", "Pt", "Pt", "Pt", "Ga", "Ga", "Ga", "Ga", "Pt", "Pt", "Pt", "Pt", "Pt", "Pt", "Pt", "Pt", "Ga", "Ga", "Ga", "Ga"], "cartesian_positions_angstrom": [[-3.668, 11.778, -19.083], [-1.365, 5.328, -18.979], [0.924, 8.432, -19.001], [-5.622, 8.356, -18.713], [-0.97, 9.945, -18.125], [1.097, 3.553, -18.065], [-3.552, 7.006, -18.018], [3.224, 6.906, -18.257], [0.976, 6.015, -17.384], [-3.295, 9.486, -17.372], [-1.252, 2.967, -17.373], [-5.833, 5.938, -17.081], [-5.652, 10.874, -17.362], [-8.0, 7.561, -17.116], [-1.242, 7.55, -17.143], [-3.348, 4.698, -17.077], [-3.614, 11.684, -16.062], [-1.118, 5.283, -16.089], [-5.702, 8.486, -15.8], [1.056, 8.419, -15.882], [2.124, 5.019, -15.228], [-2.052, 8.848, -14.917], [-0.304, 1.964, -14.894], [-4.725, 4.927, -14.778], [-4.573, 10.826, -13.765], [-0.009, 4.62, -13.786], [2.273, 7.892, -12.482], [-6.72, 7.831, -12.51], [-4.487, 6.38, -12.358], [-2.224, 7.816, -12.289], [0.037, 0.041, -11.978], [0.054, 6.503, -11.944], [-6.674, 9.459, -10.192], [-2.183, 3.23, -10.192], [-4.458, 4.903, -10.125], [-2.251, 9.598, -10.076], [-4.502, 11.266, -9.856], [0.076, 4.893, -9.879], [-4.465, 6.357, -7.842], [-2.235, 7.849, -7.842], [-8.948, 6.44, -7.727], [-6.688, 7.846, -7.848], [0.023, 6.432, -7.735], [2.235, 7.914, -7.879], [-4.468, 4.912, -5.585], [-2.234, 9.564, -5.585], [-4.468, 11.288, -5.585], [2.234, 3.188, -5.585], [0.0, 4.912, -5.585], [-2.234, 3.188, -5.585], [-4.468, 6.376, -3.351], [-2.234, 7.841, -3.351], [-8.936, 6.376, -3.351], [-6.702, 7.841, -3.351], [0.0, 6.376, -3.351], [2.234, 7.841, -3.351], [-4.468, 4.912, -1.117], [-2.234, 9.564, -1.117], [-4.468, 11.288, -1.117], [2.234, 3.188, -1.117], [0.0, 4.912, -1.117], [-2.234, 3.188, -1.117], [-4.468, 6.376, 1.117], [-2.234, 7.841, 1.117], [-8.936, 6.376, 1.117], [-6.702, 7.841, 1.117], [0.0, 6.376, 1.117], [2.234, 7.841, 1.117], [-4.468, 4.912, 3.351], [-2.234, 9.564, 3.351], [-4.468, 11.288, 3.351], [2.234, 3.188, 3.351], [0.0, 4.912, 3.351], [-2.234, 3.188, 3.351], [-4.468, 6.376, 5.585], [-2.234, 7.841, 5.585], [-8.936, 6.376, 5.585], [-6.702, 7.841, 5.585], [0.0, 6.376, 5.585], [2.234, 7.841, 5.585], [-4.516, 4.891, 7.732], [-2.252, 9.521, 7.853], [-4.481, 11.205, 7.722], [2.204, 3.084, 7.962], [0.004, 4.893, 7.811], [-2.246, 3.226, 7.801], [-8.756, 6.364, 9.839], [-4.55, 6.442, 9.872], [2.317, 7.679, 9.872], [-0.117, 6.417, 9.983], [-2.324, 7.858, 10.141], [-6.713, 7.93, 10.362], [-4.205, 4.566, 11.711], [-4.158, 11.056, 11.982], [0.491, 5.258, 12.313], [-2.18, 2.503, 12.351], [-3.317, 8.374, 12.851], [-1.862, 10.938, 13.287], [-7.341, 8.468, 13.536], [3.281, 5.566, 13.914], [-0.73, 8.746, 14.064], [-3.007, 5.344, 13.995], [1.241, 7.087, 14.196], [-0.635, 3.706, 14.209], [-5.081, 6.933, 14.483], [-7.245, 5.825, 15.216], [-0.495, 1.114, 15.358], [-2.503, 7.574, 15.414], [1.794, 4.364, 15.537], [-4.968, 9.162, 15.431], [-2.623, 2.808, 15.462], [-0.487, 5.868, 15.509], [-4.961, 4.32, 15.648], [-6.967, 8.069, 16.588], [-4.622, 11.301, 16.551], [-2.479, 4.986, 16.655], [-0.028, 8.048, 16.736], [-0.11, 3.292, 17.009], [-2.45, 9.724, 17.008], [-4.637, 6.522, 17.058], [2.047, 6.49, 17.032], [-4.696, 4.101, 18.359], [-0.273, 0.948, 18.174], [-2.428, 7.388, 18.227], [1.992, 4.161, 18.338], [-6.924, 5.76, 18.144], [-2.337, 2.722, 18.242], [-4.739, 8.909, 18.085], [-0.34, 5.604, 18.295], [-7.0, 8.177, 19.364], [-2.617, 5.072, 19.498], [-4.741, 11.31, 19.349], [-0.332, 8.221, 19.487], [-4.8, 6.656, 19.762], [-0.146, 3.29, 19.996], [-2.653, 9.813, 19.767], [1.811, 6.7, 19.651], [-4.708, 4.131, 21.102], [-0.158, 0.577, 20.893], [-2.374, 7.27, 21.052], [2.294, 4.294, 21.088], [-6.748, 5.641, 20.965], [-2.195, 2.336, 21.01], [-4.44, 8.743, 21.162], [0.033, 5.595, 21.0]]}}, {"contact_face": "(201)", "contact_strains_percent": [0.8, -3.1], "area_angstrom2": 85.5, "formula": "Cd19Ga30Pt50Te36Zn18", "electron_barrier_eV": 0.45, "hole_barrier_eV": 1.03, "interface_energy_J_per_m2": 0.86, "k_mesh": [4, 2, 1], "largest_force_eV_per_angstrom": 0.067, "relaxation_settled": true, "thickest_mixed_layer_angstrom": 0.0, "contact_atoms": 80, "contact_atoms_over_3.6_angstrom_from_the_semiconductors": 51, "structure_from_the_learned_potential": {"lattice_angstrom": [[4.468, 6.376, 0.0], [-8.936, 6.376, 0.0], [3.96, -2.888, 41.009]], "species": ["Ga", "Ga", "Pt", "Ga", "Pt", "Pt", "Pt", "Ga", "Pt", "Pt", "Pt", "Ga", "Pt", "Ga", "Pt", "Pt", "Ga", "Ga", "Ga", "Ga", "Pt", "Pt", "Pt", "Pt", "Zn", "Zn", "Te", "Te", "Zn", "Te", "Te", "Te", "Cd", "Cd", "Te", "Cd", "Zn", "Te", "Zn", "Te", "Zn", "Te", "Te", "Cd", "Te", "Cd", "Te", "Cd", "Zn", "Te", "Zn", "Te", "Zn", "Te", "Te", "Cd", "Te", "Cd", "Te", "Cd", "Zn", "Te", "Zn", "Te", "Zn", "Te", "Te", "Cd", "Te", "Cd", "Te", "Cd", "Zn", "Te", "Zn", "Te", "Zn", "Te", "Te", "Cd", "Te", "Cd", "Te", "Cd", "Zn", "Zn", "Zn", "Te", "Te", "Te", "Te", "Te", "Te", "Cd", "Cd", "Cd", "Cd", "Pt", "Pt", "Pt", "Pt", "Ga", "Ga", "Pt", "Pt", "Pt", "Pt", "Ga", "Ga", "Pt", "Pt", "Ga", "Ga", "Pt", "Pt", "Ga", "Pt", "Pt", "Ga", "Pt", "Pt", "Pt", "Pt", "Ga", "Ga", "Pt", "Pt", "Ga", "Ga", "Pt", "Pt", "Pt", "Pt", "Ga", "Ga", "Pt", "Pt", "Pt", "Pt", "Ga", "Ga", "Pt", "Pt", "Ga", "Ga", "Pt", "Pt", "Pt", "Pt", "Ga", "Ga", "Pt", "Pt"], "cartesian_positions_angstrom": [[-4.522, 4.056, -17.013], [-0.309, 0.443, -16.929], [-4.634, 8.576, -17.036], [-2.616, 6.788, -16.993], [-6.918, 5.473, -17.054], [-2.379, 2.188, -17.013], [-0.062, 5.367, -16.984], [2.206, 4.102, -16.86], [-0.475, 7.932, -15.976], [-7.114, 8.091, -15.914], [-4.728, 6.204, -15.593], [-2.52, 9.382, -15.541], [2.185, 6.298, -15.468], [-0.295, 3.049, -15.445], [-2.336, 4.493, -15.355], [-4.558, 10.729, -15.12], [-0.301, 5.736, -14.435], [-2.993, 2.261, -14.414], [-6.91, 5.599, -14.398], [-4.836, 8.378, -14.25], [-4.973, 3.866, -14.2], [-2.555, 7.061, -14.18], [1.692, 4.085, -13.991], [0.046, 0.771, -14.008], [-5.157, 11.425, -12.747], [-3.973, 5.636, -12.751], [-6.951, 8.287, -12.481], [-1.224, 8.415, -12.397], [0.949, 5.668, -12.152], [-1.886, 1.404, -12.169], [-4.439, 5.086, -10.139], [-4.552, 11.18, -10.125], [-2.21, 9.662, -10.092], [-2.294, 3.276, -10.022], [-0.01, 4.911, -9.87], [2.151, 3.1, -9.826], [-4.388, 6.393, -7.8], [-2.21, 7.917, -7.862], [-8.99, 6.316, -7.848], [-6.716, 7.705, -7.74], [0.003, 6.464, -7.721], [2.241, 7.862, -7.842], [-4.468, 4.912, -5.585], [-2.234, 9.564, -5.585], [-4.468, 11.288, -5.585], [2.234, 3.188, -5.585], [0.0, 4.912, -5.585], [-2.234, 3.188, -5.585], [-4.468, 6.376, -3.351], [-2.234, 7.841, -3.351], [-8.936, 6.376, -3.351], [-6.702, 7.841, -3.351], [0.0, 6.376, -3.351], [2.234, 7.841, -3.351], [-4.468, 4.912, -1.117], [-2.234, 9.564, -1.117], [-4.468, 11.288, -1.117], [2.234, 3.188, -1.117], [0.0, 4.912, -1.117], [-2.234, 3.188, -1.117], [-4.468, 6.376, 1.117], [-2.234, 7.841, 1.117], [-8.936, 6.376, 1.117], [-6.702, 7.841, 1.117], [0.0, 6.376, 1.117], [2.234, 7.841, 1.117], [-4.468, 4.912, 3.351], [-2.234, 9.564, 3.351], [-4.468, 11.288, 3.351], [2.234, 3.188, 3.351], [0.0, 4.912, 3.351], [-2.234, 3.188, 3.351], [-4.468, 6.376, 5.585], [-2.234, 7.841, 5.585], [-8.936, 6.376, 5.585], [-6.702, 7.841, 5.585], [0.0, 6.376, 5.585], [2.234, 7.841, 5.585], [-4.486, 4.937, 7.802], [-2.173, 9.471, 7.918], [-4.421, 11.21, 7.708], [2.25, 3.155, 7.838], [-0.024, 4.825, 7.786], [-2.304, 3.166, 7.835], [0.049, 0.015, 9.815], [-0.076, 6.341, 9.913], [-4.389, 6.469, 9.98], [2.216, 7.706, 10.038], [-6.685, 7.893, 10.152], [-2.166, 7.865, 10.297], [-4.145, 10.738, 11.58], [-4.332, 4.586, 11.861], [-0.206, 5.277, 12.582], [-2.483, 2.212, 12.696], [-6.595, 9.425, 12.737], [0.439, 0.648, 12.866], [-1.935, 8.55, 13.257], [-6.554, 4.893, 13.33], [-2.506, 4.73, 14.004], [-0.168, 3.004, 14.072], [-4.698, 10.932, 14.225], [-4.536, 6.129, 14.315], [2.259, 5.999, 14.435], [0.175, 7.318, 14.522], [-6.54, 7.552, 14.778], [-4.762, 3.706, 15.476], [-2.536, 7.141, 15.559], [-2.32, 2.481, 15.588], [-4.437, 8.822, 15.638], [1.942, 3.798, 15.712], [-0.327, 0.809, 15.713], [-0.392, 5.061, 15.749], [-7.031, 5.088, 15.776], [-4.911, 6.317, 16.919], [1.714, 6.369, 16.936], [-0.314, 7.895, 16.985], [-2.587, 4.65, 16.923], [-4.772, 11.095, 17.009], [-7.005, 7.849, 17.193], [-2.351, 9.34, 17.304], [-0.109, 2.989, 17.409], [-2.649, 2.357, 18.441], [-4.865, 8.725, 18.444], [-0.595, 0.521, 18.448], [-2.798, 6.867, 18.43], [-0.485, 5.577, 18.453], [-7.099, 5.525, 18.472], [2.001, 4.189, 18.472], [-4.678, 4.168, 18.456], [-7.348, 8.078, 19.668], [-0.676, 8.127, 19.558], [-4.952, 6.385, 19.879], [1.688, 6.414, 19.894], [-0.486, 3.2, 19.869], [-2.728, 9.579, 19.823], [-2.548, 4.65, 20.06], [-4.802, 11.072, 19.991], [-5.004, 4.009, 21.231], [1.706, 4.032, 21.232], [-3.016, 2.205, 21.259], [-5.18, 8.563, 21.254], [-2.758, 7.211, 21.212], [-0.538, 0.841, 21.244], [-0.416, 5.932, 21.275], [-7.072, 5.879, 21.28], [-0.801, 3.416, 22.34], [-3.07, 9.806, 22.292], [-7.308, 8.092, 22.69], [-0.733, 8.118, 22.747], [-2.849, 4.898, 22.584], [-5.097, 11.266, 22.533], [-4.892, 6.329, 22.868], [1.799, 6.37, 22.878]]}, "structure_relaxed_in_r2scan": {"lattice_angstrom": [[4.468, 6.376, 0.0], [-8.936, 6.376, 0.0], [3.954, -2.87, 41.032]], "species": ["Ga", "Ga", "Pt", "Ga", "Pt", "Pt", "Pt", "Ga", "Pt", "Pt", "Pt", "Ga", "Pt", "Ga", "Pt", "Pt", "Ga", "Ga", "Ga", "Ga", "Pt", "Pt", "Pt", "Pt", "Zn", "Zn", "Te", "Te", "Zn", "Te", "Te", "Te", "Cd", "Cd", "Te", "Cd", "Zn", "Te", "Zn", "Te", "Zn", "Te", "Te", "Cd", "Te", "Cd", "Te", "Cd", "Zn", "Te", "Zn", "Te", "Zn", "Te", "Te", "Cd", "Te", "Cd", "Te", "Cd", "Zn", "Te", "Zn", "Te", "Zn", "Te", "Te", "Cd", "Te", "Cd", "Te", "Cd", "Zn", "Te", "Zn", "Te", "Zn", "Te", "Te", "Cd", "Te", "Cd", "Te", "Cd", "Zn", "Zn", "Zn", "Te", "Te", "Te", "Te", "Te", "Te", "Cd", "Cd", "Cd", "Cd", "Pt", "Pt", "Pt", "Pt", "Ga", "Ga", "Pt", "Pt", "Pt", "Pt", "Ga", "Ga", "Pt", "Pt", "Ga", "Ga", "Pt", "Pt", "Ga", "Pt", "Pt", "Ga", "Pt", "Pt", "Pt", "Pt", "Ga", "Ga", "Pt", "Pt", "Ga", "Ga", "Pt", "Pt", "Pt", "Pt", "Ga", "Ga", "Pt", "Pt", "Pt", "Pt", "Ga", "Ga", "Pt", "Pt", "Ga", "Ga", "Pt", "Pt", "Pt", "Pt", "Ga", "Ga", "Pt", "Pt"], "cartesian_positions_angstrom": [[-4.515, 4.057, -17.013], [-0.325, 0.433, -16.926], [-4.635, 8.556, -17.046], [-2.624, 6.765, -16.998], [-6.904, 5.462, -17.064], [-2.377, 2.168, -17.03], [-0.049, 5.366, -17.014], [2.197, 4.101, -16.831], [-0.448, 7.929, -15.994], [-7.121, 8.078, -15.93], [-4.75, 6.214, -15.586], [-2.51, 9.354, -15.544], [2.163, 6.307, -15.428], [-0.31, 3.016, -15.438], [-2.322, 4.493, -15.398], [-4.543, 10.724, -15.187], [-0.315, 5.71, -14.448], [-2.999, 2.298, -14.399], [-6.926, 5.57, -14.404], [-4.843, 8.379, -14.244], [-4.986, 3.854, -14.182], [-2.538, 7.071, -14.18], [1.691, 4.019, -13.988], [0.049, 0.785, -13.979], [-5.161, 11.403, -12.805], [-3.972, 5.626, -12.779], [-6.928, 8.24, -12.423], [-1.229, 8.411, -12.357], [1.003, 5.656, -12.182], [-1.901, 1.442, -12.166], [-4.453, 5.121, -10.131], [-4.569, 11.192, -10.126], [-2.23, 9.685, -10.093], [-2.317, 3.317, -10.024], [-0.005, 4.928, -9.888], [2.14, 3.11, -9.81], [-4.379, 6.396, -7.807], [-2.207, 7.928, -7.85], [-9.002, 6.319, -7.866], [-6.719, 7.703, -7.721], [0.006, 6.465, -7.743], [2.241, 7.881, -7.844], [-4.468, 4.912, -5.585], [-2.234, 9.564, -5.585], [-4.468, 11.288, -5.585], [2.234, 3.188, -5.585], [0.0, 4.912, -5.585], [-2.234, 3.188, -5.585], [-4.468, 6.376, -3.351], [-2.234, 7.841, -3.351], [-8.936, 6.376, -3.351], [-6.702, 7.841, -3.351], [0.0, 6.376, -3.351], [2.234, 7.841, -3.351], [-4.468, 4.912, -1.117], [-2.234, 9.564, -1.117], [-4.468, 11.288, -1.117], [2.234, 3.188, -1.117], [0.0, 4.912, -1.117], [-2.234, 3.188, -1.117], [-4.468, 6.376, 1.117], [-2.234, 7.841, 1.117], [-8.936, 6.376, 1.117], [-6.702, 7.841, 1.117], [0.0, 6.376, 1.117], [2.234, 7.841, 1.117], [-4.468, 4.912, 3.351], [-2.234, 9.564, 3.351], [-4.468, 11.288, 3.351], [2.234, 3.188, 3.351], [0.0, 4.912, 3.351], [-2.234, 3.188, 3.351], [-4.468, 6.376, 5.585], [-2.234, 7.841, 5.585], [-8.936, 6.376, 5.585], [-6.702, 7.841, 5.585], [0.0, 6.376, 5.585], [2.234, 7.841, 5.585], [-4.486, 4.941, 7.798], [-2.18, 9.484, 7.919], [-4.422, 11.229, 7.713], [2.255, 3.166, 7.842], [-0.03, 4.822, 7.77], [-2.313, 3.162, 7.856], [0.052, 0.008, 9.861], [-0.115, 6.328, 9.91], [-4.404, 6.484, 9.998], [2.2, 7.68, 10.025], [-6.693, 7.915, 10.131], [-2.182, 7.882, 10.264], [-4.139, 10.696, 11.571], [-4.373, 4.544, 11.794], [-0.253, 5.272, 12.578], [-2.502, 2.198, 12.692], [-6.639, 9.421, 12.75], [0.396, 0.637, 12.923], [-1.912, 8.595, 13.312], [-6.544, 4.917, 13.281], [-2.552, 4.751, 13.922], [-0.216, 3.042, 14.072], [-4.708, 10.897, 14.169], [-4.546, 6.167, 14.277], [2.318, 6.025, 14.469], [0.18, 7.276, 14.474], [-6.538, 7.556, 14.763], [-4.725, 3.721, 15.467], [-2.541, 7.122, 15.583], [-2.338, 2.484, 15.586], [-4.45, 8.818, 15.637], [1.937, 3.815, 15.748], [-0.307, 0.854, 15.754], [-0.381, 5.056, 15.774], [-7.01, 5.078, 15.728], [-4.892, 6.267, 16.903], [1.717, 6.399, 16.933], [-0.322, 7.894, 16.951], [-2.574, 4.637, 16.931], [-4.721, 11.101, 16.98], [-6.989, 7.825, 17.176], [-2.339, 9.356, 17.288], [-0.123, 3.007, 17.435], [-2.641, 2.372, 18.477], [-4.848, 8.711, 18.403], [-0.584, 0.504, 18.466], [-2.793, 6.859, 18.448], [-0.487, 5.594, 18.454], [-7.087, 5.51, 18.504], [2.016, 4.192, 18.455], [-4.664, 4.17, 18.485], [-7.348, 8.088, 19.635], [-0.67, 8.134, 19.531], [-4.955, 6.408, 19.894], [1.687, 6.404, 19.884], [-0.486, 3.205, 19.89], [-2.724, 9.574, 19.827], [-2.537, 4.665, 20.104], [-4.829, 11.036, 19.997], [-4.997, 4.005, 21.234], [1.684, 4.034, 21.251], [-3.019, 2.196, 21.264], [-5.174, 8.58, 21.247], [-2.744, 7.226, 21.219], [-0.522, 0.818, 21.248], [-0.402, 5.938, 21.298], [-7.064, 5.87, 21.276], [-0.791, 3.386, 22.368], [-3.044, 9.804, 22.314], [-7.287, 8.081, 22.672], [-0.742, 8.134, 22.791], [-2.837, 4.9, 22.601], [-5.094, 11.259, 22.539], [-4.879, 6.328, 22.904], [1.798, 6.374, 22.904]]}}, {"contact_face": "(021)", "contact_strains_percent": [4.0, -2.7], "area_angstrom2": 85.5, "formula": "Cd21Ga30Pt42Te39Zn18", "electron_barrier_eV": 0.56, "hole_barrier_eV": 0.92, "interface_energy_J_per_m2": 0.92, "rough_electron_barriers_at_the_semiconductors_upper_and_lower_faces_from_the_field_in_its_middle_eV": [0.47, 0.65], "k_mesh": [4, 2, 1], "largest_force_eV_per_angstrom": 0.107, "relaxation_settled": true, "thickest_mixed_layer_angstrom": 0.0, "contact_atoms": 72, "contact_atoms_over_3.6_angstrom_from_the_semiconductors": 51, "structure_from_the_learned_potential": {"lattice_angstrom": [[4.468, 6.376, 0.0], [-8.936, 6.376, 0.0], [-2.928, 0.728, 42.662]], "species": ["Ga", "Ga", "Ga", "Ga", "Ga", "Pt", "Pt", "Ga", "Pt", "Pt", "Pt", "Pt", "Pt", "Pt", "Pt", "Pt", "Pt", "Ga", "Ga", "Ga", "Ga", "Pt", "Ga", "Ga", "Cd", "Cd", "Te", "Cd", "Te", "Te", "Te", "Te", "Zn", "Te", "Zn", "Zn", "Cd", "Cd", "Te", "Cd", "Te", "Te", "Zn", "Te", "Zn", "Te", "Zn", "Te", "Te", "Cd", "Te", "Cd", "Te", "Cd", "Zn", "Te", "Zn", "Te", "Zn", "Te", "Te", "Cd", "Te", "Cd", "Te", "Cd", "Zn", "Te", "Zn", "Te", "Zn", "Te", "Te", "Cd", "Te", "Cd", "Te", "Cd", "Zn", "Te", "Zn", "Te", "Zn", "Te", "Te", "Cd", "Te", "Cd", "Te", "Cd", "Zn", "Zn", "Te", "Zn", "Te", "Te", "Te", "Te", "Te", "Cd", "Cd", "Cd", "Ga", "Ga", "Ga", "Ga", "Ga", "Ga", "Pt", "Pt", "Pt", "Pt", "Pt", "Pt", "Pt", "Pt", "Pt", "Pt", "Pt", "Pt", "Ga", "Ga", "Ga", "Ga", "Ga", "Ga", "Pt", "Pt", "Pt", "Pt", "Pt", "Pt", "Pt", "Pt", "Ga", "Ga", "Pt", "Pt", "Ga", "Ga", "Ga", "Ga", "Pt", "Pt", "Pt", "Pt", "Pt", "Pt", "Pt", "Pt"], "cartesian_positions_angstrom": [[-2.54, 6.137, -19.904], [4.337, 6.384, -19.951], [-4.747, 8.09, -19.586], [2.209, 8.135, -19.425], [1.703, 3.27, -19.74], [-2.704, 11.07, -19.764], [-0.352, 4.775, -19.616], [-0.611, 9.601, -19.264], [-2.799, 4.198, -18.215], [-5.1, 10.636, -18.401], [-5.075, 5.993, -18.252], [-7.673, 7.024, -17.924], [1.655, 6.032, -17.999], [-0.993, 7.056, -17.929], [-3.248, 8.649, -17.595], [-1.037, 2.164, -17.209], [1.451, 3.333, -17.298], [-5.576, 8.157, -16.852], [1.02, 8.046, -16.717], [-2.778, 11.106, -17.155], [-0.554, 4.78, -16.953], [-0.666, 9.837, -16.75], [-3.115, 6.262, -16.714], [3.725, 6.126, -16.604], [-2.473, 9.033, -14.901], [-1.955, 2.944, -14.622], [-4.133, 4.924, -14.598], [-6.671, 9.425, -14.61], [-4.442, 11.265, -14.328], [0.107, 4.864, -14.27], [-2.282, 7.858, -12.364], [-6.688, 7.803, -12.307], [-4.487, 6.323, -12.283], [2.229, 7.835, -12.255], [-0.007, 0.02, -12.16], [-0.029, 6.449, -12.147], [-6.692, 9.551, -10.076], [-2.244, 9.572, -10.073], [-4.466, 4.894, -10.059], [-2.211, 3.207, -10.039], [-4.472, 11.279, -9.992], [0.013, 4.92, -9.999], [-4.473, 6.373, -7.814], [-2.239, 7.842, -7.845], [-8.935, 6.389, -7.781], [-6.703, 7.843, -7.831], [0.002, 6.39, -7.781], [2.234, 7.849, -7.82], [-4.468, 4.912, -5.585], [-2.234, 9.564, -5.585], [-4.468, 11.288, -5.585], [2.234, 3.188, -5.585], [0.0, 4.912, -5.585], [-2.234, 3.188, -5.585], [-4.468, 6.376, -3.351], [-2.234, 7.841, -3.351], [-8.936, 6.376, -3.351], [-6.702, 7.841, -3.351], [0.0, 6.376, -3.351], [2.234, 7.841, -3.351], [-4.468, 4.912, -1.117], [-2.234, 9.564, -1.117], [-4.468, 11.288, -1.117], [2.234, 3.188, -1.117], [0.0, 4.912, -1.117], [-2.234, 3.188, -1.117], [-4.468, 6.376, 1.117], [-2.234, 7.841, 1.117], [-8.936, 6.376, 1.117], [-6.702, 7.841, 1.117], [0.0, 6.376, 1.117], [2.234, 7.841, 1.117], [-4.468, 4.912, 3.351], [-2.234, 9.564, 3.351], [-4.468, 11.288, 3.351], [2.234, 3.188, 3.351], [0.0, 4.912, 3.351], [-2.234, 3.188, 3.351], [-4.468, 6.376, 5.585], [-2.234, 7.841, 5.585], [-8.936, 6.376, 5.585], [-6.702, 7.841, 5.585], [0.0, 6.376, 5.585], [2.234, 7.841, 5.585], [-4.471, 4.877, 7.78], [-2.222, 9.519, 7.857], [-4.457, 11.258, 7.75], [2.246, 3.188, 7.806], [0.005, 4.891, 7.814], [-2.232, 3.178, 7.849], [-0.048, 0.073, 9.854], [-4.48, 6.368, 9.957], [-6.723, 7.806, 10.0], [-0.025, 6.313, 10.042], [-2.228, 7.776, 10.094], [2.186, 7.847, 10.18], [-4.361, 11.122, 11.868], [-4.575, 4.864, 12.142], [0.233, 4.866, 12.308], [-6.51, 9.308, 12.367], [-2.278, 9.237, 12.502], [-2.006, 2.031, 12.916], [-5.556, 6.287, 14.222], [1.019, 6.267, 14.469], [-4.854, 11.196, 14.482], [-3.002, 4.744, 14.479], [-1.138, 8.062, 14.889], [1.048, 1.926, 14.968], [-0.754, 3.673, 14.633], [-5.467, 8.672, 14.831], [-2.931, 9.715, 15.147], [3.345, 7.054, 15.365], [1.157, 8.752, 15.468], [-3.368, 6.993, 15.56], [1.868, 4.376, 15.834], [-5.022, 4.603, 16.032], [-7.47, 5.995, 15.968], [-0.738, 5.927, 16.32], [-0.941, 8.509, 17.492], [1.526, 2.054, 17.549], [-0.755, 3.309, 17.07], [-2.974, 10.033, 17.553], [3.601, 5.411, 17.325], [-3.057, 5.4, 17.491], [-5.388, 6.977, 17.455], [1.232, 7.049, 17.526], [-5.375, 9.832, 18.919], [-2.907, 3.106, 18.459], [-3.345, 7.898, 18.853], [-0.934, 1.23, 18.684], [1.016, 4.629, 18.556], [-5.221, 4.6, 18.866], [-3.312, 12.174, 18.825], [-1.318, 6.083, 19.13], [-0.902, 8.54, 20.088], [1.349, 2.091, 20.075], [-5.545, 7.018, 20.183], [1.212, 7.009, 20.132], [-3.363, 10.149, 20.409], [-1.058, 3.746, 20.009], [3.28, 5.566, 20.368], [-3.402, 5.661, 20.54], [-2.878, 8.238, 21.97], [-0.774, 1.805, 21.662], [-0.864, 6.345, 21.86], [-7.791, 6.166, 21.612], [-5.468, 9.25, 21.873], [-3.256, 3.086, 21.505], [-1.223, 10.727, 21.619], [1.06, 4.304, 21.381]]}, "structure_relaxed_in_r2scan": {"lattice_angstrom": [[4.468, 6.376, 0.0], [-8.936, 6.376, 0.0], [-3.008, 0.713, 42.787]], "species": ["Ga", "Ga", "Ga", "Ga", "Ga", "Pt", "Pt", "Ga", "Pt", "Pt", "Pt", "Pt", "Pt", "Pt", "Pt", "Pt", "Pt", "Ga", "Ga", "Ga", "Ga", "Pt", "Ga", "Ga", "Cd", "Cd", "Te", "Cd", "Te", "Te", "Te", "Te", "Zn", "Te", "Zn", "Zn", "Cd", "Cd", "Te", "Cd", "Te", "Te", "Zn", "Te", "Zn", "Te", "Zn", "Te", "Te", "Cd", "Te", "Cd", "Te", "Cd", "Zn", "Te", "Zn", "Te", "Zn", "Te", "Te", "Cd", "Te", "Cd", "Te", "Cd", "Zn", "Te", "Zn", "Te", "Zn", "Te", "Te", "Cd", "Te", "Cd", "Te", "Cd", "Zn", "Te", "Zn", "Te", "Zn", "Te", "Te", "Cd", "Te", "Cd", "Te", "Cd", "Zn", "Zn", "Te", "Zn", "Te", "Te", "Te", "Te", "Te", "Cd", "Cd", "Cd", "Ga", "Ga", "Ga", "Ga", "Ga", "Ga", "Pt", "Pt", "Pt", "Pt", "Pt", "Pt", "Pt", "Pt", "Pt", "Pt", "Pt", "Pt", "Ga", "Ga", "Ga", "Ga", "Ga", "Ga", "Pt", "Pt", "Pt", "Pt", "Pt", "Pt", "Pt", "Pt", "Ga", "Ga", "Pt", "Pt", "Ga", "Ga", "Ga", "Ga", "Pt", "Pt", "Pt", "Pt", "Pt", "Pt", "Pt", "Pt"], "cartesian_positions_angstrom": [[-2.397, 6.189, -20.037], [4.291, 6.546, -19.97], [-4.806, 8.118, -19.54], [2.315, 8.391, -19.504], [1.718, 3.419, -19.848], [-2.681, 11.319, -20.178], [-0.35, 4.786, -19.707], [-0.555, 9.95, -19.515], [-2.739, 4.303, -18.262], [-5.042, 10.655, -18.532], [-5.099, 6.007, -18.155], [-7.731, 6.998, -17.925], [1.682, 6.011, -18.092], [-1.122, 6.881, -17.668], [-3.346, 8.477, -17.502], [-1.022, 2.125, -17.208], [1.554, 3.271, -17.404], [-5.656, 8.009, -16.655], [1.016, 8.018, -16.876], [-2.748, 10.955, -17.597], [-0.418, 4.655, -16.906], [-0.664, 9.77, -17.006], [-3.239, 6.102, -16.502], [3.735, 6.024, -16.638], [-2.401, 9.227, -14.954], [-2.054, 2.873, -14.666], [-4.243, 4.794, -14.415], [-6.659, 9.404, -14.586], [-4.47, 11.272, -14.317], [0.052, 4.715, -14.191], [-2.252, 7.903, -12.424], [-6.673, 7.776, -12.265], [-4.426, 6.346, -12.224], [2.207, 7.786, -12.264], [-0.01, 0.011, -12.152], [-0.065, 6.409, -12.172], [-6.707, 9.556, -10.086], [-2.231, 9.572, -10.122], [-4.452, 4.902, -10.009], [-2.23, 3.18, -10.074], [-4.472, 11.268, -9.977], [-0.012, 4.908, -9.99], [-4.47, 6.392, -7.8], [-2.236, 7.863, -7.853], [-8.935, 6.391, -7.787], [-6.705, 7.851, -7.82], [-0.009, 6.391, -7.79], [2.231, 7.845, -7.818], [-4.468, 4.912, -5.585], [-2.234, 9.564, -5.585], [-4.468, 11.288, -5.585], [2.234, 3.188, -5.585], [0.0, 4.912, -5.585], [-2.234, 3.188, -5.585], [-4.468, 6.376, -3.351], [-2.234, 7.841, -3.351], [-8.936, 6.376, -3.351], [-6.702, 7.841, -3.351], [0.0, 6.376, -3.351], [2.234, 7.841, -3.351], [-4.468, 4.912, -1.117], [-2.234, 9.564, -1.117], [-4.468, 11.288, -1.117], [2.234, 3.188, -1.117], [0.0, 4.912, -1.117], [-2.234, 3.188, -1.117], [-4.468, 6.376, 1.117], [-2.234, 7.841, 1.117], [-8.936, 6.376, 1.117], [-6.702, 7.841, 1.117], [0.0, 6.376, 1.117], [2.234, 7.841, 1.117], [-4.468, 4.912, 3.351], [-2.234, 9.564, 3.351], [-4.468, 11.288, 3.351], [2.234, 3.188, 3.351], [0.0, 4.912, 3.351], [-2.234, 3.188, 3.351], [-4.468, 6.376, 5.585], [-2.234, 7.841, 5.585], [-8.936, 6.376, 5.585], [-6.702, 7.841, 5.585], [0.0, 6.376, 5.585], [2.234, 7.841, 5.585], [-4.49, 4.89, 7.774], [-2.235, 9.513, 7.878], [-4.465, 11.26, 7.733], [2.235, 3.192, 7.814], [0.001, 4.905, 7.808], [-2.245, 3.206, 7.83], [-0.074, 0.092, 9.835], [-4.51, 6.375, 9.964], [-6.747, 7.821, 10.001], [-0.027, 6.336, 10.034], [-2.244, 7.785, 10.12], [2.176, 7.889, 10.155], [-4.44, 11.119, 11.785], [-4.538, 4.864, 12.114], [0.201, 4.895, 12.299], [-6.588, 9.312, 12.378], [-2.306, 9.35, 12.491], [-2.027, 2.084, 12.887], [-5.467, 6.299, 14.187], [1.058, 6.21, 14.489], [-4.753, 11.163, 14.44], [-2.934, 4.7, 14.556], [-1.09, 7.994, 14.921], [1.194, 2.028, 15.097], [-0.69, 3.626, 14.674], [-5.364, 8.69, 14.716], [-2.851, 9.666, 15.155], [3.433, 7.073, 15.16], [1.204, 8.703, 15.426], [-3.325, 6.956, 15.578], [2.029, 4.498, 15.969], [-4.989, 4.647, 16.068], [-7.424, 6.007, 15.894], [-0.704, 5.87, 16.335], [-0.83, 8.501, 17.449], [1.489, 1.942, 17.698], [-0.674, 3.19, 17.105], [-2.734, 10.155, 17.578], [3.879, 5.675, 17.27], [-2.966, 5.287, 17.535], [-5.436, 6.878, 17.43], [1.267, 6.883, 17.653], [-5.238, 9.78, 18.316], [-2.812, 2.935, 18.398], [-3.323, 7.782, 18.531], [-0.868, 1.096, 18.963], [1.023, 4.51, 18.647], [-5.039, 4.569, 18.95], [-3.383, 11.836, 19.282], [-1.238, 6.122, 19.138], [-0.886, 8.511, 20.052], [1.33, 2.151, 20.195], [-5.568, 7.046, 20.084], [1.258, 6.915, 20.288], [-3.682, 9.466, 20.372], [-1.136, 3.774, 20.02], [3.134, 5.136, 20.16], [-3.371, 5.805, 20.584], [-3.037, 8.278, 22.543], [-0.913, 1.947, 21.808], [-0.98, 6.518, 21.901], [-7.698, 6.512, 21.806], [-5.555, 9.342, 22.063], [-3.407, 3.172, 21.376], [-1.635, 10.568, 21.472], [0.909, 4.3, 21.481]]}}], "notes_on_the_results": {"notes": ["the search could add or remove atoms at the chemical potentials given, as if from a reservoir, and the interface energy includes what that gained; had the two crystals been their only source, with pure elements left over or the alloy's proportions shifted, the same cells would give 1.02 J/m², or less if those elements reacted in turn"]}, "run_times": ["structure search with the learned potential PET-MAD, 3 runs (145 to 153 atoms): 1,045 to 1,482 s each on 16 vCPUs (AMD EPYC).", "r²SCAN relaxation in our DFT code, 3 runs (145 to 153 atoms): 308 to 624 s each on 16 vCPUs (AMD EPYC).", "r²SCAN single point in our DFT code (145 atoms): 642 s on 16 vCPUs (AMD EPYC).", "r²SCAN single point in our DFT code, 2 runs (150 to 153 atoms): 115 to 119 s each on 60 vCPUs (AMD EPYC)."]}